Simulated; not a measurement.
{"film": "amorphous In–Zn oxide (In:Zn = 1:2)", "defect": "one added H", "method": "Plane-wave PAW DFT in VASP 6.6.1, with the potentials In_d, Ga_d_GW, Zn, O and H, at 450 eV, in a periodic amorphous cell of about 72 metal atoms, made self-consistent at the one k-point (¼, ¼, ¼). Each run begins with a rough one in PBEsol, which in a charged cell gives a BRMIX warning, as it starts from neutral atoms. Every run is a single point at a structure that r²SCAN relaxed in our DFT code, in a cell that a learned potential had quenched. A defect's structure is a minimum from a search about one site. It needn't be the lowest there, nor its charge the stable one. The cell has one defect for about 100 O, and a uniform background cancels any charge. Its O are matched to the perfect film's by the least movement, which also names any vacant site, and a distance from the defect is from the nearest of that site and its H. The O K edge is the absorption of X-rays by one O's 1s electron, in the dipole approximation, as the mean of three polarisations. The cell is made self-consistent, without spin, with a whole 1s electron or half of one taken from that O and from the cell, in the meta-GGA r²SCAN or LAK. With that density held, the empty levels are found at four special k-points. A line's energy is its level, plus the cost in total energy of the whole hole in the same functional, plus one constant for each method, which puts crystalline ZnO's highest peak at 537.6 eV, the median of seven published spectra, which span 1.1 eV. Lines are Gaussians, 1 eV wide at half height, and there are no vibrations or excitations of a second electron. Everything is for 528 to 548 eV. The edge is where the cross-section first reaches 0.25 Mb, the mean energy is weighted by it, and a peak is a maximum that stands out by 3% of the highest. An initial-state shift is the depth of r²SCAN's 1s level with no hole, less the mean in the perfect cell. For that, the levels of the half of the atoms that lie furthest from the defect are aligned with the perfect cell's. The O is the hydroxyl's, or at a vacancy the one within 4 Å whose level the vacancy changes most, up or down. It's compared with the O at the same site of the perfect film. A film's spectrum would be the mean over all its O. The initial-state shifts aren't corrected for the charged defect's periodic images or background. In, Ga and Zn count as bonded to O within 2.65, 2.35 and 2.5 Å, and to H within 2.45, 2.2 and 2.25, and H to O within 1.3. Sites with no such form, which can be most of them, give no value. Two sites that lead to one form count once, and a quantity is over those that have it in all its methods.", "film's_making": "The film is modelled by 7 cubic, periodic and stoichiometric cells of 156 atoms, with no surface and no hydrogen of their own. A learned potential cooled each from a melt, at 10 K/ps from 1,900 to 700 K, at no pressure. 1 more of this film's cells was dropped for beginning to crystallise. r²SCAN relaxed the cells to zero pressure, though a cube keeps a shear stress of about 1 GPa, and aged them: it put a vacancy (neutral, and +2) or a proton at each O, or a hydride beside each metal atom, relaxed, undid that and relaxed again, and kept any form that was over 0.04 eV lower with no O–O or metal–metal bond. A wider search can still find lower ones. A sputtered or ALD film isn't made so, and its structure may differ.", "known_errors": "At three sites in r²SCAN with a whole hole, a 3×3×3 mesh in place of the four k-points changed the cross-section by 1% on average, and moved the edge and peaks by at most 0.1 eV, though a faint peak can come or go. No larger cell was tried, and no second code has repeated a spectrum.", "lab_check": "Six measured peaks of crystalline β-Ga₂O₃, In₂O₃ and Mg(OH)₂ were compared with our nearest ones. On the scale that we had fixed beforehand, from the highest peaks of ZnO and MgO, r²SCAN's with a whole hole were 1.0 eV off on average, or 30% of the peaks' spacing, which misses our bar of 15%. That matched different peaks of MgO, so after seeing the spectra we set the scale here on ZnO alone. On it the miss is 0.5 eV (15%) with a whole hole in either functional, which is no fresh test. Half a hole does as well on the oxides, but gives no separate first peak in the hydroxide. The heights weren't checked, and we found no measured spectrum of a film like these or of a defect.", "summary_of": "O K edges", "density_g/cm³": 6.17, "cells": 7, "the change from the perfect film in the edge of a hydroxyl's O at charge +1, in eV": {"values": 27, "how_many_of_those_are_of_a_form_that": {"lies over another that a wider search found at its site": 4, "relaxes to another structure in HSE06": 1, "leaves a lasting rearrangement of the film": 5}, "mean": {"r²SCAN, whole hole": 1.75, "r²SCAN, half a hole": 2.01, "LAK, whole hole": 1.84}, "standard_deviation": {"r²SCAN, whole hole": 0.32, "r²SCAN, half a hole": 0.37, "LAK, whole hole": 0.36}, "least": {"r²SCAN, whole hole": 1.11, "r²SCAN, half a hole": 1.13, "LAK, whole hole": 0.97}, "most": {"r²SCAN, whole hole": 2.2, "r²SCAN, half a hole": 2.59, "LAK, whole hole": 2.34}, "mean_by_the_atom's_neighbours,_or_for_a_hydroxyl's_H_by_its_O's": {"In2 (3 values)": {"r²SCAN, whole hole": 1.89, "r²SCAN, half a hole": 2.06, "LAK, whole hole": 2.06}, "In2Zn (6 values)": {"r²SCAN, whole hole": 1.71, "r²SCAN, half a hole": 1.92, "LAK, whole hole": 1.78}, "InZn2 (9 values)": {"r²SCAN, half a hole": 2.11, "LAK, whole hole": 1.83}, "Zn3 (6 values)": {"r²SCAN, whole hole": 1.7, "r²SCAN, half a hole": 1.93, "LAK, whole hole": 1.76}}}, "the change from the perfect film in the mean energy of a hydroxyl's O at charge +1, in eV": {"values": 27, "how_many_of_those_are_of_a_form_that": {"lies over another that a wider search found at its site": 4, "relaxes to another structure in HSE06": 1, "leaves a lasting rearrangement of the film": 5}, "mean": {"r²SCAN, whole hole": 0.97, "r²SCAN, half a hole": 1.43, "LAK, whole hole": 1.0}, "standard_deviation": {"r²SCAN, whole hole": 0.18, "r²SCAN, half a hole": 0.17, "LAK, whole hole": 0.2}, "least": {"r²SCAN, whole hole": 0.61, "r²SCAN, half a hole": 1.11, "LAK, whole hole": 0.63}, "mean_by_the_atom's_neighbours,_or_for_a_hydroxyl's_H_by_its_O's": {"In2 (3 values)": {"r²SCAN, whole hole": 0.89, "r²SCAN, half a hole": 1.38, "LAK, whole hole": 0.92}, "In2Zn (6 values)": {"r²SCAN, whole hole": 1.04, "r²SCAN, half a hole": 1.5, "LAK, whole hole": 1.07}, "InZn2 (9 values)": {"r²SCAN, whole hole": 0.95, "r²SCAN, half a hole": 1.42, "LAK, whole hole": 0.97}, "Zn3 (6 values)": {"r²SCAN, whole hole": 1.07, "r²SCAN, half a hole": 1.52, "LAK, whole hole": 1.13}}}, "the edge of a hydroxyl's O at charge +1, in eV": {"values": 27, "how_many_of_those_are_of_a_form_that": {"lies over another that a wider search found at its site": 4, "relaxes to another structure in HSE06": 1, "leaves a lasting rearrangement of the film": 5}, "mean": {"r²SCAN, whole hole": 533.35, "r²SCAN, half a hole": 533.45, "LAK, whole hole": 533.38}, "standard_deviation": {"r²SCAN, whole hole": 0.29, "r²SCAN, half a hole": 0.38, "LAK, whole hole": 0.28}, "least": {"r²SCAN, whole hole": 532.73, "r²SCAN, half a hole": 532.62, "LAK, whole hole": 532.78}, "most": {"r²SCAN, whole hole": 533.84, "r²SCAN, half a hole": 534.15, "LAK, whole hole": 533.94}, "mean_by_the_atom's_neighbours,_or_for_a_hydroxyl's_H_by_its_O's": {"In2 (3 values)": {"r²SCAN, whole hole": 533.01, "r²SCAN, half a hole": 532.98, "LAK, whole hole": 533.13}, "In2Zn (6 values)": {"r²SCAN, whole hole": 533.36, "r²SCAN, half a hole": 533.43, "LAK, whole hole": 533.4}, "InZn2 (9 values)": {"r²SCAN, whole hole": 533.37, "r²SCAN, half a hole": 533.53, "LAK, whole hole": 533.38}, "Zn3 (6 values)": {"r²SCAN, whole hole": 533.61, "r²SCAN, half a hole": 533.75, "LAK, whole hole": 533.58}}}, "the mean energy of a hydroxyl's O at charge +1, in eV": {"values": 27, "how_many_of_those_are_of_a_form_that": {"lies over another that a wider search found at its site": 4, "relaxes to another structure in HSE06": 1, "leaves a lasting rearrangement of the film": 5}, "mean": {"r²SCAN, whole hole": 539.46, "r²SCAN, half a hole": 540.07, "LAK, whole hole": 539.45}, "standard_deviation": {"r²SCAN, whole hole": 0.26, "r²SCAN, half a hole": 0.27, "LAK, whole hole": 0.26}, "least": {"r²SCAN, whole hole": 539.08, "r²SCAN, half a hole": 539.6, "LAK, whole hole": 539.07}, "most": {"r²SCAN, whole hole": 539.97, "r²SCAN, half a hole": 540.61, "LAK, whole hole": 539.95}, "mean_by_the_atom's_neighbours,_or_for_a_hydroxyl's_H_by_its_O's": {"In2 (3 values)": {"r²SCAN, whole hole": 539.28, "r²SCAN, half a hole": 539.87, "LAK, whole hole": 539.31}, "In2Zn (6 values)": {"r²SCAN, whole hole": 539.51, "r²SCAN, half a hole": 540.15, "LAK, whole hole": 539.52}, "InZn2 (9 values)": {"r²SCAN, whole hole": 539.3, "r²SCAN, half a hole": 539.91, "LAK, whole hole": 539.28}, "Zn3 (6 values)": {"r²SCAN, whole hole": 539.8, "r²SCAN, half a hole": 540.45, "LAK, whole hole": 539.79}}}}